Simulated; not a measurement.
{"formula": "Y5AgSe4", "space_group": "C2/m", "property": "relaxed structure and formation energy", "method": {"name": "r²SCAN", "program": "dft", "known_error": "On compounds other than oxides and halides in our tests, it missed measured formation enthalpies by 0.06 eV per atom and volumes by 1.6% on average. Its competing phases and elements may have used any of our builds. Put on one zero, their energies agreed within 0.13 meV per atom in nine of ten, but about one magnetic run in fifty ended in another state."}, "notes": ["A learned potential took the relaxation's first steps, and DFT finished it. No distortion of lower symmetry was looked for, except any that an order of spins or orbitals brings, so the crystal may be unstable against one.", "The hull is built from a list of measured and predicted phases of these elements, in the same method. Most of those were relaxed by a learned potential and then loosely by DFT, which in a few left the potential's cell as it was.", "In our tests the cohesive energies of 22 transition metals missed by 0.4 eV per atom on average, and a compound carries its elements' errors in proportion.", "The states at the Fermi level are averaged over about 0.1 eV.", "A label such as Y1 counts that element's sites, in the structure's order.", "The formation energy is relative to fcc Ag, hcp Y (ferromagnetic in r²SCAN, unlike the real metal; the moments lower that metal by about 40 meV per Y atom) and trigonal Se.", "Our list of phases has no other structure of this formula, so none was compared."], "structure": {"cell": {"a": 13.774, "b": 4.04, "c": 10.177, "beta": 120.09}, "sites": [["Ag", "2a", 0, 0, 0], ["Y", "2c", 0, 0, 0.5], ["Y", "4i", 0.1966, 0, 0.2959], ["Y", "4i", 0.3997, 0, 0.1007], ["Se", "4i", 0.1982, 0, 0.7968], ["Se", "4i", 0.3971, 0, 0.5927]], "relaxed_in": "r²SCAN", "before_relaxation": {"source": "a calculated one from the Alexandria database", "space_group": "C2/m", "cell": {"a": 13.824, "b": 4.057, "c": 10.182, "beta": 120.2}, "sites": [["Ag", "2a", 0, 0, 0], ["Y", "2c", 0, 0, 0.5], ["Y", "4i", 0.1997, 0, 0.3004], ["Y", "4i", 0.3979, 0, 0.1034], ["Se", "4i", 0.2002, 0, 0.7978], ["Se", "4i", 0.3985, 0, 0.5956]]}}, "values": {"formation_energy_eV_per_atom": -1.669, "energy_above_hull_meV_per_atom": 15, "cohesive_energy_eV_per_atom": 5.03, "band_gap_eV": 0.0, "states_at_fermi_level_per_eV_per_atom": 0.45, "unenhanced_sommerfeld_coefficient_mJ_per_K2_per_mol_of_atoms": 1.05, "density_g_per_cm3": 5.88, "volume_Å3_per_atom": 24.5, "magnetic_order": "none", "dimensions_of_bonding": 3, "is_polar": false, "nearest_neighbours_Å": {"Ag–Y": 2.87, "Y–Se": 2.88}, "neighbours": {"Ag": "6 Y (2 at 2.87 and 4 at 2.91 Å) [octahedron]", "Y1": "6 Se at 2.88 Å [YSe₆ octahedron]", "Y2": "1 Ag at 2.87 Å and 5 Se (3 at 2.90 and 2 at 2.92 Å)", "Y3": "4 Se (2 at 2.90, 1 at 2.94 and 1 at 2.97 Å) and 2 Ag at 2.91 Å [YSe₄, with angles of 88, 89, 91 and 180°]", "Se1": "6 Y (1 at 2.88, 4 at 2.90 and 1 at 2.94 Å)", "Se2": "6 Y at 2.88 to 2.97 Å"}, "lowest_mixture_of_other_formulas": [{"formula": "Y6AgSe5", "space_group": "C2/m", "share_of_atoms": 0.96, "formation_energy_eV_per_atom": -1.74, "structure_is_from": "Alexandria"}, {"formula": "YAg", "space_group": "Pm-3m", "share_of_atoms": 0.04, "formation_energy_eV_per_atom": -0.323, "structure_is_from": "the Materials Project"}], "energy_above_that_mixture_meV_per_atom": 15}, "notes_on_the_results": {"notes": ["Through its 6 Se, Y1 shares edges with 12 Y, and corners with 6 Y (Y–Se–Y 177 to 180°). Through its 5 Se, Y2 shares edges with 8 Y, and corners with 9 Y (Y–Se–Y 88 to 179°). Through its 4 Se, Y3 shares edges with 5 Y, and corners with 10 Y (Y–Se–Y 88 to 180°). That count leaves out Ag.", "The relaxed crystal is itself among the listed phases, one from Alexandria.", "No lower state came from starting with parallel or opposed spins."]}, "run_times": {"relaxation_and_ground_state": ["The learned potential PET-MAD, first guess at the structure, which DFT may not use (10 atoms): 10 s on 4 vCPUs (Intel Xeon).", "r²SCAN single point, 5 runs (10 atoms): from 7 s (144 k-points, light settings) to 21 s (400 k-points) on 4 vCPUs, summing to 65 s.", "r²SCAN single point, 7 runs (spin-polarised, light settings): from 6 s (10 atoms, 144 k-points) to 21 s (20 atoms, 80 k-points) on 16 vCPUs, summing to 83 s.", "r²SCAN single point (20 atoms, 72 k-points, spin-polarised, light settings): 3 s on one H100 GPU.", "r²SCAN relaxation (10 atoms, 160 k-points, 5 steps): 13 s on 16 vCPUs (AMD EPYC).", "r²SCAN single point with band energies (10 atoms, 200 k-points, bands at 239 k-points): 17 s on 16 vCPUs (AMD EPYC).", "Together these used 35 vCPU-minutes and 3 s of an H100."]}}